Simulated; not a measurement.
{"formula": "V3CrIr6", "space_group": "P2_1/m", "property": "relaxed structure and formation energy", "method": {"name": "r²SCAN", "program": "dft", "known_error": "On magnetic metals in our tests, it missed measured formation enthalpies by 0.08 eV per atom and volumes by 2% on average. Its competing phases and elements may have used any of our builds. Put on one zero, their energies agreed within 0.13 meV per atom in nine of ten, but about one magnetic run in fifty ended in another state."}, "notes": ["A learned potential took the relaxation's first steps, and DFT finished it. No distortion of lower symmetry was looked for, except any that an order of spins or orbitals brings, so the crystal may be unstable against one.", "The values with spin–orbit coupling rest on a further run, with no atom moved and the spins started along c. All the others leave it out.", "The hull is built from a list of measured and predicted phases of these elements, in the same method. Most of those were relaxed by a learned potential and then loosely by DFT, which in a few left the potential's cell as it was.", "In our tests the cohesive energies of 22 transition metals missed by 0.4 eV per atom on average, and a compound carries its elements' errors in proportion.", "The states at the Fermi level are averaged over about 0.1 eV.", "A label such as V1 counts that element's sites, in the structure's order.", "The formation energy is relative to bcc V, antiferromagnetic bcc Cr and fcc Ir.", "Our list of phases has no other structure of this formula, so none was compared.", "r²SCAN puts the magnetic metals Cr, Fe and Co too low in energy beside many of their compounds, so one that has been made can seem unstable, most of all where that element is among its competing phases. In our tests, the formation energies of CoSb, Co₂P, Zr₂Co, HfCo₂, FeGe, FeSi and Cr₃Si lay about 0.1 to 0.2 eV per atom above measured ones, but those of Pt's alloys with Cr or Fe (CrPt₃, FePt, FePt₃ and Fe₃Pt) lay about as far below.", "A non-collinear magnetic order, of which none was calculated, may be lower.", "r²SCAN can give a metal moments that are too large, or that the real one lacks, and can choose the wrong order."], "caution": "Some of these results are doubtful; see the notes after them.", "values": {"formation_energy_eV_per_atom": -0.478, "energy_above_hull_meV_per_atom": 36, "cohesive_energy_eV_per_atom": 6.5, "band_gap_eV": 0.0, "states_at_fermi_level_per_eV_per_atom": 0.65, "unenhanced_sommerfeld_coefficient_mJ_per_K2_per_mol_of_atoms": 1.52, "density_g_per_cm3": 16.45, "volume_Å3_per_atom": 13.71, "magnetic_order": "antiferromagnetic", "kind_of_order_is_decided_in_this_method": true, "net_moment_μB_per_formula_unit": 0.0, "formation_energy_with_spin_orbit_eV_per_atom": -0.478, "band_gap_with_spin_orbit_eV": 0.0, "states_at_fermi_level_with_spin_orbit_per_eV_per_atom": 0.67, "dimensions_of_bonding": 3, "is_polar": false, "nearest_neighbours_Å": {"Cr–Ir": 2.63, "V–Ir": 2.63, "Ir–Ir": 2.65}, "neighbours": {"V1": "8 Ir at 2.64 to 2.73 Å, 3 V (2 at 2.71 and 1 at 2.73 Å) and 1 Cr at 2.72 Å [anticuboctahedron]", "V2": "11 Ir at 2.65 to 2.77 Å and 1 V at 2.73 Å [anticuboctahedron]", "V3": "9 Ir at 2.63 to 2.72 Å, 2 V at 2.71 Å and 1 Cr at 2.81 Å [anticuboctahedron]", "Cr": "8 Ir at 2.63 to 2.72 Å, 2 Cr at 2.66 Å and 2 V at 2.72 and 2.81 Å [anticuboctahedron]", "Ir1 and Ir2": "3 Cr at 2.63 to 2.66 Å, 4 V at 2.64 to 2.75 Å and 5 Ir at 2.71 to 2.75 Å [anticuboctahedron]", "Ir3": "5 V at 2.63 to 2.73 Å, 6 Ir at 2.65 to 2.74 Å and 1 Cr at 2.72 Å [anticuboctahedron]", "Ir4": "8 Ir at 2.65 to 2.75 Å and 4 V (1 at 2.67, 2 at 2.68 and 1 at 2.72 Å) [anticuboctahedron]", "Ir5": "4 V (2 at 2.65, 1 at 2.67 and 1 at 2.70 Å), 7 Ir at 2.67 to 2.73 Å and 1 Cr at 2.70 Å [anticuboctahedron]", "Ir6": "7 V at 2.64 to 2.77 Å and 5 Ir at 2.66 to 2.74 Å [anticuboctahedron]"}, "lowest_mixture_of_other_formulas": [{"formula": "VIr3", "space_group": "P6_3/mmc", "share_of_atoms": 0.6, "formation_energy_eV_per_atom": -0.554, "structure_is_from": "the Materials Project"}, {"formula": "VIr", "space_group": "Cmmm", "share_of_atoms": 0.3, "formation_energy_eV_per_atom": -0.605, "structure_is_from": "the Materials Project"}, {"formula": "Cr", "share_of_atoms": 0.1}], "energy_above_that_mixture_meV_per_atom": 36}, "structure": {"cell": {"a": 7.186, "b": 4.315, "c": 9.404, "beta": 109.88}, "sites": [["V", "2e", 0.0943, 0.25, 0.2288], ["V", "2e", 0.2998, 0.25, 0.0317], ["V", "2e", 0.6907, 0.25, 0.6346], ["Cr", "2e", 0.9013, 0.25, 0.4322], ["Ir", "2e", 0.0893, 0.25, 0.7266], ["Ir", "2e", 0.2898, 0.25, 0.5266], ["Ir", "2e", 0.4982, 0.25, 0.331], ["Ir", "2e", 0.4967, 0.25, 0.831], ["Ir", "2e", 0.6997, 0.25, 0.1319], ["Ir", "2e", 0.8905, 0.25, 0.9292]], "relaxed_in": "r²SCAN", "before_relaxation": {"source": "a calculated one from the Alexandria database", "space_group": "P2_1/m", "cell": {"a": 7.218, "b": 4.341, "c": 9.391, "beta": 109.5}, "sites": [["V", "2e", 0.0842, 0.25, 0.2367], ["V", "2e", 0.2997, 0.25, 0.0327], ["V", "2e", 0.6935, 0.25, 0.6304], ["Cr", "2e", 0.9086, 0.25, 0.4366], ["Ir", "2e", 0.0901, 0.25, 0.7253], ["Ir", "2e", 0.2875, 0.25, 0.5268], ["Ir", "2e", 0.4976, 0.25, 0.3315], ["Ir", "2e", 0.4975, 0.25, 0.8313], ["Ir", "2e", 0.7003, 0.25, 0.1333], ["Ir", "2e", 0.892, 0.25, 0.9279]]}}, "notes_on_the_results": {"notes": ["The VIr₃ in the mixture lies 19 meV per atom below a measured form, which is in space group Pm-3m (COD 1538096).", "In its magnetic order, a distortion shifts atoms by up to 0.02 Å, which is averaged out in the structure that is given."]}, "run_times": {"relaxation_and_ground_state": ["The learned potential PET-OMat, first guess at the structure, which DFT may not use (20 atoms): 9 s on 4 vCPUs (Intel Xeon).", "r²SCAN single point (20 atoms, 36 k-points, spin-polarised): 54 s on 4 vCPUs (Intel Xeon).", "r²SCAN single point, 37 runs: from 11 s (20 atoms, 120 k-points, light settings) to 6.1 min (40 atoms, 60 k-points, spin-polarised, light settings) on 16 vCPUs, summing to 60 min.", "r²SCAN relaxation, 7 runs: from 30 s (20 atoms, 144 k-points, spin-polarised, 5 steps) to 7.5 min (40 atoms, 75 k-points, spin-polarised, 7 steps) on 16 vCPUs, summing to 22 min.", "r²SCAN single point with band energies, 2 runs (40 atoms, 192 k-points, bands at 125 k-points, spin-polarised): 4.2 to 8.6 min each on 16 vCPUs (Intel Xeon).", "r²SCAN single point with density of states (40 atoms, 48 k-points, 384-point k-mesh for the density of states, spin-polarised): 4.2 min on 16 vCPUs (Intel Xeon).", "r²SCAN+SOC single point with density of states (40 atoms, 48 k-points, 384-point k-mesh for the density of states): 14 min on 16 vCPUs (Intel Xeon).", "Together these used 30 vCPU-hours."]}}